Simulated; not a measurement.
{"film": "amorphous In–Ga–Zn oxide (In:Ga:Zn = 1:3:2)", "defect": "one added H", "method": "Plane-wave PAW DFT in VASP 6.6.1, with the potentials In_d, Ga_d_GW, Zn, O and H, at 450 eV, in a periodic amorphous cell of about 72 metal atoms, made self-consistent at the one k-point (¼, ¼, ¼). Each run begins with a rough one in PBEsol, which in a charged cell gives a BRMIX warning, as it starts from neutral atoms. Every run is a single point at a structure that r²SCAN relaxed in our DFT code, in a cell that a learned potential had quenched. A defect's structure is a minimum from a search about one site. It needn't be the lowest there, nor its charge the stable one. The cell has one defect for about 100 O, and a uniform background cancels any charge. Its O are matched to the perfect film's by the least movement, which also names any vacant site, and a distance from the defect is from the nearest of that site and its H. r²SCAN and LAK are meta-GGAs, and HSE06 is a screened hybrid. A quadrupole coupling, as NMR sees it, is C_Q = eQV_zz/h, where V_zz is the largest principal value in size of the electric field gradient at the nucleus, with the atoms at rest and no spin. η is that tensor's asymmetry, from 0 to 1, and near 1 the sign of C_Q means little. Q is 2.85783 for ²H, −25.58 for ¹⁷O, 772 for ¹¹⁵In, 107 for ⁷¹Ga and 122 for ⁶⁷Zn, in mb (Pyykkö, Mol. Phys. 116, 1328, 2018), the last good to 8%. The cores are frozen, so their polarisation is left out. The atoms described are any H, any hydroxyl's O, the nearest metal to any H on metal and, where electrons are trapped, the nearby metal or pair of metals whose spheres gain most s electrons in r²SCAN. Beside an H, those must also match the metals that hold the electrons in our DFT code. If that leaves no O or no metal, the most changed one is added, which is that within 4 Å whose 1s level the defect moves most, up or down. In, Ga and Zn count as bonded to O within 2.65, 2.35 and 2.5 Å, and to H within 2.45, 2.2 and 2.25, and H to O within 1.3.", "film's_making": "The film is modelled by 8 cubic, periodic and stoichiometric cells of 168 atoms, with no surface and no hydrogen of their own. A learned potential cooled each from a melt, at 10 K/ps from 1,900 to 700 K, at no pressure. r²SCAN relaxed the cells to zero pressure, though a cube keeps a shear stress of about 1 GPa, and aged them: it put a vacancy (neutral, and +2) or a proton at each O, or a hydride beside each metal atom, relaxed, undid that and relaxed again, and kept any form that was over 0.04 eV lower with no O–O or metal–metal bond. A wider search can still find lower ones. A sputtered or ALD film isn't made so, and its structure may differ.", "known_errors": "Against PySCF's r²SCAN with all electrons in 11 small molecules, the gradients at In, Ga and Zn were on average 10 to 12% too small with the usual potentials, and 2 to 4% with semicore ones, which free the next s and p shells. With either they were about 4% too small at O, and 3% too large at H. In four cells of amorphous InGaZnO₄, semicore potentials raised In's by 10%, Ga's by 9% and Zn's by 4%. No value here is corrected for that. In five defects' cells with the usual potentials, a cutoff of 600 eV or four k-points moved an element's in r²SCAN by under 1% on average. No larger cell was tried, and no second code has repeated a film.", "lab_check": "Against seven measured couplings of Zn, Ga and O in crystalline oxides and hydroxides, r²SCAN's median miss was 20%, which misses our bar of 15%, LAK's 20% and HSE06's 18%. r²SCAN's were 20 to 26% too small at three Ga, 43% at the one Zn, and up to 17% too large at three O. With semicore potentials, which we tried afterwards, its median miss was 18%. We found none at In or H, or in a film.", "series": "Quadrupole couplings: added H atoms in amorphous In–Ga–Zn oxide (In:Ga:Zn = 1:3:2)", "cell": {"name": "cell 1, site 116", "atoms_with_no_defect": "In12 Ga36 Zn24 O96", "side_Å": 12.82, "film's_density_g/cm³": 5.48}, "charge": "−1", "hydrogen_is": "a hydroxyl", "atoms_within_4_Å_of_the_defect_or_described_below,_by_their_numbers_in_this_cell,_xyz_in_Å": "H 168: 0.00 0.00 0.00; O 94: -0.37 -0.89 -0.10; O 91: 0.09 2.18 -0.36; Zn 59: 0.24 -1.18 -2.08; Zn 71: -1.44 1.85 0.81; Ga 38: -2.40 -0.83 0.16; O 117: -2.47 0.92 -0.75; O 137: 2.04 -0.46 -1.79; Zn 62: -0.11 -1.98 1.91; In 5: 2.20 2.14 0.13; O 158: 1.66 1.71 2.16; O 73: -2.10 -1.67 1.80; Ga 35: -0.16 1.63 2.81; O 116: 3.27 0.20 0.59; O 138: 1.74 -1.44 2.49; O 141: -0.87 -0.15 -3.29; Ga 15: 2.55 0.14 2.32; O 151: -2.69 -2.07 -1.16; Ga 21: 3.37 -1.09 -0.76; Ga 18: 0.29 3.07 -1.94; O 106: 0.74 -3.02 -2.26; O 96: 2.13 2.52 -2.03; In 8: -2.39 1.15 -2.86; O 83: 0.76 -3.64 1.30", "about_this_form": ["Its H is bonded as at charge +1, and metals nearby trap the two further electrons. Except in Ga-rich films with no In, such forms nearly always lie over their site's form at +1 in HSE06, even with the Fermi level at the conduction edge.", "The film doesn't go back once this defect is undone, so its changes include a lasting rearrangement."], "nuclei": [{"nucleus": "²H of atom 168", "is": "a hydroxyl's H", "neighbours_(and_how_many_O_each_metal_has)": "nearest O at 0.971 and 2.21 Å; its O has Ga at 2.05 Å (5 O), Zn at 2.09 Å (4 O), Zn at 2.30 Å (5 O)", "C_Q_MHz": {"r²SCAN": 0.282, "LAK": 0.282, "HSE06": 0.284}, "η": {"r²SCAN": 0.04, "LAK": 0.04, "HSE06": 0.04}}, {"nucleus": "¹⁷O of atom 94", "is": "a hydroxyl's O", "neighbours_(and_how_many_O_each_metal_has)": "Ga at 2.05 Å (5 O), Zn at 2.09 Å (4 O), Zn at 2.30 Å (5 O); H at 0.971 Å", "from_the_defect_Å": 0.97, "in_the_perfect_film": "Ga at 1.83 Å (4 O), Ga at 1.95 Å (5 O), Zn at 2.00 Å (4 O)", "moved_from_there_Å": 2.25, "in_the_perfect_film_in_r²SCAN": {"C_Q_MHz": -6.31, "η": 0.78}, "C_Q_MHz": {"r²SCAN": -5.98, "LAK": -6.3, "HSE06": -6.0}, "η": {"r²SCAN": 0.29, "LAK": 0.24, "HSE06": 0.3}}, {"nucleus": "⁷¹Ga of atom 35", "is": "a metal with a share of the trapped electrons", "neighbours": "O at 1.89, 1.92 and 1.94 Å; nearest metal Zn at 2.38 Å", "from_the_defect_Å": 3.25, "in_the_perfect_film": "O at 1.83, 1.84, 1.88 and 1.88 Å; nearest metal Zn at 2.85 Å", "moved_from_there_Å": 0.19, "s_electrons_gained_in_r²SCAN": 0.16, "in_the_perfect_film_in_r²SCAN": {"C_Q_MHz": -16.0, "η": 0.36}, "C_Q_MHz": {"r²SCAN": -30.9, "LAK": -32.3, "HSE06": -32.4}, "η": {"r²SCAN": 0.16, "LAK": 0.15, "HSE06": 0.15}}, {"nucleus": "⁶⁷Zn of atom 71", "is": "a metal with a share of the trapped electrons", "neighbours": "O at 1.95, 2.08 and 2.08 Å; nearest metal Ga at 2.38 Å", "from_the_defect_Å": 2.48, "in_the_perfect_film": "O at 1.85, 1.99, 2.00 and 2.05 Å; nearest metal Ga at 2.80 Å", "moved_from_there_Å": 0.47, "s_electrons_gained_in_r²SCAN": 0.07, "in_the_perfect_film_in_r²SCAN": {"C_Q_MHz": -27.7, "η": 0.37}, "C_Q_MHz": {"r²SCAN": 35.1, "LAK": 35.9, "HSE06": 35.9}, "η": {"r²SCAN": 0.13, "LAK": 0.12, "HSE06": 0.13}}], "other_atoms_within_4_Å": {"columns": "the atom (and its neighbours), its distance from the defect in Å, C_Q in MHz in the perfect film in r²SCAN, the same here in r²SCAN, LAK and HSE06, and η here in r²SCAN", "rows": ["O 91 (InGaZn) 2.21 5.34 4.23 3.92 4.41 0.32", "Zn 59 (4 O) 2.40 27.6 16.9 17.2 -17.5 0.99", "Ga 38 (5 O) 2.55 15.2 14.1 14.4 14.7 0.81", "O 117 (InGa2Zn) 2.74 2.51 -2.85 -2.71 -2.99 0.68", "O 137 (InGaZn) 2.75 4.86 5.08 4.76 5.28 0.17", "Zn 62 (5 O, was 4 O) 2.76 31.8 20.1 20.5 20.4 0.92", "In 5 (6 O) 3.07 122 108 106 115 0.54", "O 158 (InGa2) 3.21 3.96 3.42 3.15 3.64 0.39", "O 73 (Ga2Zn) 3.23 -3.45 -4.18 -4.00 -4.33 0.67", "O 116 (InGa3) 3.33 2.35 2.70 2.53 2.84 0.93", "O 138 (GaZn2) 3.36 3.49 3.36 3.12 3.49 0.86", "O 141 (InGaZn) 3.40 5.43 5.50 5.07 5.75 0.14", "Ga 15 (4 O) 3.45 -17.8 -20.8 -21.0 -21.9 0.62", "O 151 (Ga2Zn) 3.59 5.68 4.74 4.40 4.94 0.75", "Ga 21 (4 O) 3.63 -21.7 -21.4 -21.4 -22.5 0.49", "Ga 18 (4 O) 3.65 -15.5 -16.6 -16.7 -17.6 0.54", "O 106 (InZn2) 3.84 5.28 5.53 5.06 5.77 0.54", "O 96 (In2Ga, was In3Ga) 3.88 2.43 2.79 2.62 2.93 0.48", "In 8 (5 O) 3.90 -268 -246 -244 -258 0.52", "O 83 (In2Zn2) 3.94 2.75 -2.49 -2.31 -2.67 0.90"]}, "run_times": ["r²SCAN ground state, with core levels and field gradients, in VASP, 2 runs (168 to 169 atoms): 764 to 867 s each on 16 vCPUs (AMD EPYC).", "LAK ground state, with core levels and field gradients, in VASP (169 atoms): 556 s on 16 vCPUs (Intel Xeon).", "HSE06 ground state, with core levels and field gradients, in VASP (169 atoms): 3,118 s on 16 vCPUs (AMD EPYC)."]}